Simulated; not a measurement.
{"formula": "Ba2Au6GaSi2", "space_group": "R-3m", "property": "orbital make-up of the electronic states", "method": {"name": "r²SCAN, with Löwdin's projections of the states", "program": "our DFT code", "known_error": "In our tests on 61 crystals, our DFT code and VASP agreed within 0.05 eV on a centre and 1 point on a share nine times in ten, but another choice of orbitals often changes a share by 10 to 60% of itself, and typically moves a centre by 0.1 eV, or by 0.3 for an early metal's d and 0.7 for a metal's p."}, "notes": ["Our DFT code projects the states on free atoms' orbitals, made orthogonal by Löwdin's method, and our own script averages over energy, so counts and shares are approximate.", "A shell's centre is the mean energy of the middle 80% of its filled states, over all its element's atoms, and its marks are the means around their 10% and 90% points. Its count includes its share of the bonds, so a formally empty shell has one too.", "Energies are from the Fermi level, and states are counted down to −12 eV, or −17 for Ba 5p, Ga 4s, Ga 4p and Si 3p. A shell may have gaps between its marks, so its centre is a mean and needn't be a level. Weight in a distant band can pull a mark far out, and the centre too.", "Densities of states are of both spins, and are converged to about 5%, except beside narrow peaks and in dips. Those at the Fermi level are averaged over about 0.1 eV, so beside a steep edge they take in its tail.", "The rest of the states lies in shells that aren't named, such as most elements' outer s, or in no orbital, as between the atoms. Most metals' empty p shells aren't projected on, so their neighbours' counts and shares take in part of that weight.", "The empty d shell of Ba is projected on for the shares, and not for the counts.", "The d shell of Ba is wide enough to take in part of the neighbours' states, so its weight at the Fermi level can be too high.", "These states are calculated without spin–orbit coupling, which would split Au 5d and Ba 5p."], "structure": {"cell": {"a": 6.924, "c": 19.93}, "sites": [["Ba", "6c", 0, 0, 0.2676], ["Au", "18h", 0.1362, 0.8638, 0.0995], ["Ga", "3a", 0, 0, 0], ["Si", "6c", 0, 0, 0.4407]], "relaxed_in": "r²SCAN", "starting_structure": "a calculated one from the Alexandria database"}, "values": {"filled_shells": {"Ba 5p": {"electrons_per_atom": 6.0, "centre_eV": -14.36, "lower_mark_eV": -14.4, "upper_mark_eV": -14.3}, "Au 5d": {"electrons_per_atom": 9.7, "centre_eV": -4.98, "lower_mark_eV": -6.4, "upper_mark_eV": -3.9}, "Ga 4s": {"electrons_per_atom": 1.5, "centre_eV": -6.71, "lower_mark_eV": -9.4, "upper_mark_eV": -0.7}, "Ga 4p": {"electrons_per_atom": 2.4, "centre_eV": -4.16, "lower_mark_eV": -7.5, "upper_mark_eV": -0.7}, "Si 3p": {"electrons_per_atom": 3.2, "centre_eV": -3.67, "lower_mark_eV": -7.4, "upper_mark_eV": -0.9}}, "states_at_the_fermi_level_per_eV_per_atom": 0.35, "mean_states_per_eV_per_atom_in_ranges_from_the_fermi_level": {"−1.5 to 0 eV": 0.28, "−0.3 to 0 eV": 0.27, "0 to 0.3 eV": 0.46, "0 to 1.5 eV": 0.43}, "shares_at_the_fermi_level_percent": {"Ba 5d": 25, "Si 3p": 17, "Ga 4p": 13, "Au 5d": 11, "Ga 4s": 2, "the rest": 32}, "states_at_the_fermi_level_per_eV_per_atom_of_its_element": {"Ba 5d": 0.48, "Au 5d": 0.073, "Ga 4s": 0.076, "Ga 4p": 0.51, "Si 3p": 0.33}}, "ground_state": {"method": "r²SCAN", "program": "our DFT code", "energy_above_hull_meV_per_atom": 83, "magnetic_order": "none"}, "notes_on_the_results": {"notes": ["Within 1.5 eV of the Fermi level the density of states, per eV and atom and averaged over about 0.1 eV, is highest (0.50) at +1.10 eV. Within 1.5 eV of the Fermi level it is lowest (0.20) at −0.30 eV."]}, "run_times": {"this_property": ["Our DFT code, r²SCAN single point with density of states, 2 runs (11 atoms, 6×6×6 k-mesh, 12×12×12 k-mesh for the density of states): 21 to 26 s each on 16 vCPUs (AMD EPYC).", "Of these, the runs added for the analysis of the shells (methods run: r²SCAN) used 5.6 vCPU-minutes.", "Of these, the runs added for the analysis of the Fermi level (methods run: r²SCAN) used 6.9 vCPU-minutes.", "A calculation may also rest on runs that weren't added for it."]}}